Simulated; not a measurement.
{"formula": "K2NiRhF6", "space_group": "I4/mmm", "property": "magnetic ground state among collinear orders", "method": {"name": "r²SCAN+U (U = 2.4 eV on Ni)", "program": "dft", "known_error": "On oxides and halides with a U in our tests, it told rightly whether a magnet has a net moment or is an antiferromagnet in 158 of 184, missed measured ordered moments by 0.3 μB on average, and gave an order to 10 of 11 that really have none. Its competing phases and elements may have used any of our builds. Put on one zero, their energies agreed within 0.13 meV per atom in nine of ten, but about one magnetic run in fifty ended in another state."}, "notes": ["The moments are spins alone, and a site's is that within a sphere whose radius is about 0.4 of its atom's shortest bond. That holds only a third to three quarters of a 4d or 5d ion's spin."], "caution": "Some of these results are doubtful; see the notes after them.", "structure": {"cell": {"a": 5.722, "c": 8.565}, "sites": [["K", "4d", 0, 0.5, 0.25], ["Ni", "2a", 0, 0, 0], ["Rh", "2b", 0, 0, 0.5], ["F", "4e", 0, 0, 0.2288], ["F", "8h", 0.2481, 0.2481, 0]], "relaxed_in": "r²SCAN+U (U = 2.4 eV on Ni)", "starting_structure": "a calculated one from the Alexandria database"}, "values": {"magnetic_order": "ferrimagnetic", "kind_of_order_is_decided_in_this_method": true, "net_moment_μB_per_formula_unit": 1.0, "magnetisation_T": 0.083, "site_moments_μB": {"Ni": 1.71, "Rh": -0.65}, "list_of_orders": [{"order": "the ground state's order (spins opposed in all of the Ni–Rh pairs at 4.05 Å and all at 4.31 Å)", "energy_meV_per_magnetic_atom": -49}, {"order": "spins opposed in half of the Ni–Rh pairs at 4.05 Å and all at 4.31 Å", "energy_meV_per_magnetic_atom": -47}, {"order": "spins opposed in none of the Ni–Rh pairs at 4.05 Å and all at 4.31 Å", "energy_meV_per_magnetic_atom": -42}, {"order": "spins opposed in half of the Ni–Rh pairs at 4.05 Å and half at 4.31 Å", "energy_meV_per_magnetic_atom": -27}, {"order": "parallel spins", "energy_meV_per_magnetic_atom": 0}]}, "ground_state": {"method": "r²SCAN+U", "program": "dft", "energy_above_hull_meV_per_atom": 99}, "notes_on_the_results": {"notes": ["By their coarse meshes of k-points, the list's energies can be several meV off.", "Spins are opposed in all of the Ni–Rh pairs at 4.05 Å and in all at 4.28 Å. The pairs that F bridges at over 140° are Ni–F–Rh at 4.05 Å (180°) and 4.28 Å (180°), all opposed.", "This is the lowest state found from eight collinear starts. The list's distances and energies, per Ni or Rh atom, are from rougher runs with fewer k-points, on the structure relaxed from parallel spins. With the two compared states relaxed and with the full k-points, this state lies 51 meV per Ni or Rh atom below parallel spins. The list leaves out further states, from −7.3 up.", "The crystal has moments on Rh, which has no U, and in our tests on such compounds the gap in r²SCAN+U was typically a third of HSE06's.", "The ground state leaves out spin–orbit coupling, which is strong on Rh, and can change or remove the moments, and with them the order and any gap."]}}